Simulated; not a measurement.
{"formula": "Mg14NiCoO16", "space_group": "P4/mmm", "property": "magnetic ordering temperature, exchange couplings and magnons", "method": {"name": "r²SCAN linear response, with a classical Monte Carlo", "program": "The DFT code and UppASD 6.0.2"}, "notes": ["The spins are turned slightly, with all the electrons free to relax, and the energy is mapped on E = −Σ J e·e over pairs of unit vectors, so a positive J favours parallel spins.", "The magnons are from linear spin-wave theory without anisotropy.", "The response leaves out the U with which the crystal was relaxed.", "The Curie–Weiss temperature is much rougher than an ordering temperature, and can have the wrong sign where couplings compete.", "A coupling's neighbours are the number of such pairs that an atom of its first site has, on average.", "The remaining notes are on the crystal's structure and ground state.", "In our tests on oxides, the gap in r²SCAN with a U missed measured ones by 0.5 eV on average, and was about as often too wide as too narrow.", "r²SCAN+U can choose the wrong magnetic order, or give one to a crystal that really has none."], "caution": "Some of these results are doubtful; see the notes after them.", "values": {"neel_temperature_K": null, "mean_field_temperature_K": 232, "curie_weiss_temperature_K": -188, "model_keeps_the_order": true, "magnon_bandwidth_meV": 66, "fastest_magnon_speed_km_per_s": 27, "slowest_magnon_speed_km_per_s": 5.2, "mean_spins_with_what_they_induce_μB": {"Ni": 1.94, "Co": 2.95}, "chief_couplings": [{"pair": "Ni–Ni", "distance_Å": 4.21, "neighbours": 2, "spins": "opposed", "J_meV": -28.9}, {"pair": "Co–Co", "distance_Å": 4.21, "neighbours": 2, "spins": "opposed", "J_meV": -21.8}, {"pair": "Ni–Co", "distance_Å": 5.95, "neighbours": 4, "spins": "opposed", "J_meV": -0.6}]}, "structure": {"cell": {"a": 8.412, "c": 4.207}, "sites": [["Mg", "2e", 0, 0.5, 0.5], ["Mg", "4k", 0.2495, 0.2495, 0.5], ["Mg", "4l", 0.2489, 0, 0], ["Mg", "4n", 0.2499, 0.5, 0], ["Ni", "1b", 0, 0, 0.5], ["Co", "1d", 0.5, 0.5, 0.5], ["O", "1a", 0, 0, 0], ["O", "1c", 0.5, 0.5, 0], ["O", "2f", 0, 0.5, 0], ["O", "4j", 0.25, 0.25, 0], ["O", "4m", 0.2506, 0, 0.5], ["O", "4o", 0.2468, 0.5, 0.5]], "relaxed_in": "r²SCAN+U (U = 2.4 eV on Ni and 2.3 eV on Co)", "starting_structure": "a calculated one from the Materials Project"}, "ground_state": {"method": "r²SCAN+U", "program": "dft", "energy_above_hull_meV_per_atom": 1, "magnetic_order": "antiferromagnetic"}, "notes_on_the_results": {"notes": ["In this calculation it is an insulator.", "All of one atom's couplings add up to: Ni +61.7, Co +47.0 meV. In such a sum each counts as positive where it favours this order. The model fades them out between 7 and 14 Å, and each sum is of the faded ones, though the chief couplings are given whole. In the model, parallel spins lie 53 meV per spin above this order, with the structure held.", "In the model this order is stable against every small turn, so no spiral, canting or other order lies lower.", "In a classical Monte Carlo (UppASD) it orders at 58 K, against 232 K in mean field. Many other orders have almost the same energy, and the order in which the simulated sample began may only be frozen in, so the Monte Carlo's figure is an upper bound.", "The response is on a k-mesh of 32 points, with a smearing of 0.05 eV.", "With the same couplings, quantum spins that all had one S would have mean-field and Curie–Weiss temperatures (S + 1)/S times as large as these classical ones. But the model's moments differ in size, and if the real spins do too, no such factor holds.", "For Cr, Mn, Fe and Ni, r²SCAN's couplings are usually too strong (judging by Alaei et al., arXiv:2504.15764). Classical spins order too low, which partly hides that in the temperature."]}, "run_times": {"this_property": ["r²SCAN single point (64 atoms, 32 k-points, spin-polarised, light settings): 1.7 min on 16 vCPUs (AMD EPYC).", "r²SCAN single point with exchange couplings (64 atoms, 32 k-points, spin-polarised): 7.4 min on 16 vCPUs (Intel Xeon).", "UppASD, classical Heisenberg Monte Carlo temperature scan with the model's ground state and spin waves (4 spins and 180 couplings per cell, supercells of some thousands of spins): 82 s on 2 vCPUs (AMD EPYC).", "Together these used 2.5 vCPU-hours."]}}